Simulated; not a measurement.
{"formula": "Cu2MnGeS4", "space_group": "I-42m", "property": "phonon spectrum", "method": {"name": "harmonic phonons by finite displacements in r²SCAN", "program": "The DFT code for the forces and phonopy 4.13 for the interpolation, with our own scripts for the force constants and sums", "known_error": "In our tests of r²SCAN on magnetic insulators, mostly with a U, the highest optical frequency at Γ, without any longitudinal shift, was typically 1% from the measured one and at worst 35% (17 crystals), and the entropy, which lacks the spins' part, up to 22% too low (4)."}, "notes": ["The force constants are from frozen waves at 6 distinct wavevectors, on a superlattice that is at least 10 Å across.", "Its magnetic state has less symmetry than its space group, as has any distortion that comes with it, which can split modes, and where it makes two kinds of one named point, the softer is listed.", "The LO–TO splitting is from Born charges and ε∞ found by perturbation theory with PBEsol+U, on the crystal as relaxed in PBEsol+U, with a U of 3.9 eV on Mn, so the longitudinal modes and the highest frequency are less sure than the rest.", "The optical frequencies at Γ are without the shift of the longitudinal modes.", "The sums over the modes are given whether or not the crystal survives to each temperature, and leave out anharmonicity, thermal expansion and the spins' part.", "An instability between the calculated wavevectors could be missed, as could a weak one to a uniform strain.", "The Debye temperature is that of a Debye spectrum with the same mean frequency, and can lie far from the usual one, which rests on the sound waves.", "The dispersion's lines are in the reciprocal axes of the conventional cell, and run from Γ up to the wave that doubles the primitive cell. A point with * is interpolated, which is least sure for the lowest branches, and can make a real mode imaginary. At ζ = 0 the longitudinal modes have their shift for that direction. The moments make some equivalent directions unlike. Each line is only one of those, and its indices don't say which.", "Wavevectors q are in the reciprocal axes of the conventional cell.", "The remaining notes are on the crystal's structure and ground state.", "r²SCAN can choose the wrong magnetic order, or give one to a crystal that really has none."], "caution": "The crystal's structure or ground state is in some doubt; see the notes after the results.", "values": {"has_imaginary_modes": false, "highest_frequency_cm-1": 386, "optical_frequencies_at_gamma_cm-1": [76, 76, 84, 109, 109, 110, 161, 183, 183, 255, 255, 285, 287, 290, 291, 303, 309, 335, 362, 362, 368], "highest_longitudinal_frequency_at_gamma_cm-1": 380, "frequencies_at_zone_boundary_cm-1": {"q = (1/2, 1/2, 0)": [57, 67, 68, 69, 72, 80, 95, 100, 146, 163, 175, 177, 250, 265, 279, 283, 284, 300, 300, 310, 341, 361, 362, 382], "q = (1/2, 0, 1/2)": [60, 68, 75, 80, 92, 99, 102, 123, 146, 147, 163, 170, 259, 271, 274, 278, 289, 290, 300, 309, 338, 366, 372, 381], "q = (0, 0, 1)": [66, 66, 72, 78, 78, 95, 95, 97, 119, 148, 185, 185, 262, 262, 275, 282, 287, 287, 305, 312, 336, 363, 363, 386]}, "dispersion_cm-1": {"(ζ, 0, 0)": {"ζ = 0": [0, 0, 0, 76, 77, 84, 109, 109, 110, 161, 183, 183, 255, 263, 285, 287, 291, 302, 303, 309, 335, 362, 368, 378], "ζ = 1/4*": [40, 49, 69, 73, 83, 89, 105, 106, 117, 163, 174, 178, 261, 267, 279, 280, 286, 302, 306, 308, 334, 364, 368, 380], "ζ = 1/2*": [66, 66, 76, 78, 93, 99, 100, 122, 141, 152, 161, 171, 262, 266, 277, 280, 286, 290, 301, 309, 338, 366, 372, 381], "ζ = 3/4*": [66, 71, 73, 83, 86, 97, 97, 107, 128, 151, 176, 180, 260, 263, 277, 281, 282, 290, 305, 308, 338, 364, 372, 381], "ζ = 1": [66, 66, 72, 78, 78, 95, 95, 97, 119, 148, 185, 185, 262, 262, 275, 282, 287, 287, 305, 312, 336, 363, 363, 386]}, "(ζ, ζ, 0)": {"ζ = 0": [0, 0, 0, 76, 77, 84, 109, 109, 110, 161, 183, 183, 255, 263, 285, 287, 291, 302, 303, 309, 335, 362, 368, 378], "ζ = 1/8*": [26, 33, 56, 77, 79, 83, 105, 108, 115, 162, 176, 182, 256, 267, 282, 283, 289, 296, 308, 311, 334, 362, 368, 379], "ζ = 1/4*": [45, 62, 78, 78, 80, 93, 95, 106, 127, 162, 165, 180, 258, 272, 273, 282, 284, 294, 308, 313, 335, 362, 367, 382], "ζ = 3/8*": [55, 71, 73, 77, 77, 81, 95, 101, 143, 159, 170, 178, 254, 266, 275, 280, 290, 294, 307, 309, 339, 362, 364, 382], "ζ = 1/2": [57, 67, 68, 69, 72, 80, 95, 100, 146, 163, 175, 177, 250, 265, 279, 283, 284, 300, 300, 310, 341, 361, 362, 382]}, "(0, 0, ζ)": {"ζ = 0": [0, 0, 0, 76, 76, 84, 109, 109, 110, 162, 183, 183, 255, 255, 285, 287, 290, 291, 309, 314, 335, 362, 362, 380], "ζ = 1/4*": [22, 22, 39, 76, 77, 82, 107, 107, 108, 161, 183, 183, 256, 256, 284, 287, 290, 290, 310, 310, 336, 362, 362, 381], "ζ = 1/2*": [42, 42, 75, 77, 77, 78, 104, 104, 105, 158, 184, 184, 258, 258, 283, 284, 289, 289, 305, 311, 338, 363, 363, 383], "ζ = 3/4*": [59, 59, 74, 78, 78, 98, 98, 98, 106, 153, 184, 184, 261, 261, 278, 282, 287, 288, 304, 312, 337, 363, 363, 385], "ζ = 1": [66, 66, 72, 78, 78, 95, 95, 97, 119, 148, 185, 185, 262, 262, 275, 282, 287, 287, 305, 312, 336, 363, 363, 386]}}, "density_of_states": {"bin_width_cm-1": 20, "percent_of_modes": [0, 1, 3, 13, 11, 6, 2, 4, 9, 1, 0, 0, 3, 11, 11, 8, 3, 1, 9, 3]}, "mean_frequency_cm-1": 209, "mean_frequency_by_element_cm-1": {"Cu": 116, "Mn": 157, "Ge": 201, "S": 270}, "debye_temperature_of_the_mean_frequency_K": 401, "widest_gap_cm-1": 65, "branch_groups": [{"branches": 12, "range_cm-1": [0, 185], "kinetic_energy_percent": {"Cu": 45, "Mn": 19, "S": 19, "Ge": 17}}, {"branches": 8, "range_cm-1": [250, 314], "kinetic_energy_percent": {"S": 83}}, {"branches": 1, "range_cm-1": [334, 345], "kinetic_energy_percent": {"S": 95}}, {"branches": 3, "range_cm-1": [361, 386], "kinetic_energy_percent": {"S": 72, "Ge": 27}}], "zero_point_energy_meV_per_atom": 38.8, "vibrational_free_energy_meV_per_atom": {"50 K": 38, "100 K": 35, "200 K": 18, "298 K": -9, "600 K": -132, "1000 K": -355}, "vibrational_entropy_J_per_K_mol_atoms": {"50 K": 3.5, "100 K": 10.1, "200 K": 21.8, "298 K": 30.4, "600 K": 46.9, "1000 K": 59.4}, "isochoric_heat_capacity_J_per_K_mol_atoms": {"50 K": 6.5, "100 K": 13.2, "200 K": 20.2, "298 K": 22.5, "600 K": 24.3, "1000 K": 24.7}, "isochoric_specific_heat_at_298_K_J_per_g_K": 0.471, "mean_on_site_force_constant_N_per_m": {"Cu": 65, "Mn": 104, "Ge": 230, "S": 153}, "rms_displacement_along_one_axis_at_298_K_Å": {"Cu": 0.125, "Mn": 0.112, "Ge": 0.088, "S": 0.097}, "rms_displacement_along_one_axis_at_0_K_Å": {"Cu": 0.053, "Mn": 0.051, "Ge": 0.041, "S": 0.05}, "rms_displacement_by_axis_at_298_K_Å": {"Cu": {"c": 0.128, "perpendicular to c": 0.124}, "Mn": {"c": 0.124, "perpendicular to c": 0.106}, "Ge": {"c": 0.087, "perpendicular to c": 0.089}, "S": {"c": 0.096, "perpendicular to c": 0.097}}}, "measured": ["Measured on Cu2MnGeS4 (Pmn21): highest zone-centre phonon 408 cm⁻¹ (Raman)."], "structure": {"cell": {"a": 5.39, "c": 10.455}, "sites": [["Cu", "4d", 0, 0.5, 0.25], ["Mn", "2a", 0, 0, 0], ["Ge", "2b", 0, 0, 0.5], ["S", "8i", 0.2364, 0.2364, 0.3712]], "relaxed_in": "r²SCAN", "starting_structure": "a calculated one from the Alexandria database"}, "ground_state": {"method": "r²SCAN", "program": "dft", "energy_above_hull_meV_per_atom": 0, "magnetic_order": "antiferromagnetic"}, "notes_on_the_results": {"notes": ["The zone's boundary is listed only where a wave doubles the cell. The softest mode there has 77% of its kinetic energy on Cu and 23% on S, and moves the atoms mostly perpendicular to c. Cu moves furthest.", "The forces are those of its calculated antiferromagnetic order at 0 K.", "The remaining notes are on the crystal's structure and ground state.", "Without a U, the gap in r²SCAN of a compound with moments on an open d shell can be several times too narrow."]}, "run_times": {"this_property": ["r²SCAN single point, 114 runs (spin-polarised): from 38 s (16 atoms, 192 k-points) to 3.7 min (32 atoms, 96 k-points) on 16 vCPUs (AMD EPYC), summing to 3.3 h.", "PBEsol+U single point (16 atoms, 30 k-points, spin-polarised): 16 s on 4 vCPUs (AMD EPYC).", "PBEsol+U single point, 2 runs (16 atoms, spin-polarised): 11 s (144 k-points) and 24 s (160 k-points) on 16 vCPUs (AMD EPYC).", "PBEsol+U relaxation (16 atoms, 64 k-points, spin-polarised, 5 steps): 20 s on 16 vCPUs (AMD EPYC).", "PBEsol+U single point with band energies, 2 runs (16 atoms, 144 k-points, spin-polarised): 16 s (bands at 5 k-points) and 50 s (bands at 141 k-points) on 16 vCPUs (AMD EPYC).", "PBEsol+U DFPT permittivity and Born charges with their ground state (16 atoms, 144 k-points, further k-points of its own for the field's response, spin-polarised): 3.6 min on 16 vCPUs (AMD EPYC).", "phonopy, phonon spectrum and thermal properties from given force constants (8 atoms): 4 s on 4 vCPUs (AMD EPYC).", "phonopy, phonon density of states from given force constants (8 atoms): 3 s on 4 vCPUs (AMD EPYC).", "phonopy, phonon dispersion from given force constants (8 atoms): 2 s on 4 vCPUs (AMD EPYC).", "Together these used 55 vCPU-hours."]}}